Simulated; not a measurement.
{"formula": "CsVH2Cl8", "space_group": "C2/m", "property": "orbital make-up of the electronic states", "method": {"name": "r²SCAN+rVV10, with Löwdin's projections of the states", "program": "our DFT code", "known_error": "In our tests on 61 crystals, our DFT code and VASP agreed within 0.05 eV on a centre and 1 point on a share nine times in ten, but another choice of orbitals often changes a share by 10 to 60% of itself, and typically moves a centre by 0.1 eV, or by 0.3 for an early metal's d and 0.7 for a metal's p."}, "notes": ["Our DFT code projects the states on free atoms' orbitals, made orthogonal by Löwdin's method, and our own script averages over energy, so counts and shares are approximate.", "A shell's centre is the mean energy of the middle 80% of its filled states, over all its element's atoms, and its marks are the means around their 10% and 90% points. Its count includes its share of the bonds, so a formally empty shell has one too.", "Energies are from the valence-band top, and states are counted down to −12 eV, or −17 for Cs 5p, V 3d and Cl 3p. A shell may have gaps between its marks, so its centre is a mean and needn't be a level. Weight in a distant band can pull a mark far out, and the centre too.", "The shares of the highest filled and the lowest empty state are means over any states that are degenerate with them. Those within 0.3 eV can differ, since a flatter band nearby can outweigh that state.", "The rest of the states lies in shells that aren't named, such as most elements' outer s, or in no orbital, as between the atoms. Most metals' empty p shells aren't projected on, so their neighbours' counts and shares take in part of that weight.", "The empty d shell of Cs isn't projected on, so the other atoms' shares take in part of that weight.", "These states are calculated without spin–orbit coupling, which would split Cs 5p."], "caution": "The crystal's structure or ground state is in some doubt; see the notes after the results.", "structure": {"cell": {"a": 10.418, "b": 6.648, "c": 9.083, "beta": 105.57}, "sites": [["Cs", "2a", 0, 0, 0], ["V", "2c", 0, 0, 0.5], ["H", "4i", 0.2884, 0, 0.7642], ["Cl", "4i", 0.2224, 0, 0.521], ["Cl", "4i", 0.3266, 0, 0.9147], ["Cl", "8j", 0.0304, 0.2423, 0.6803]], "relaxed_in": "r²SCAN+rVV10", "starting_structure": "a calculated one from the Alexandria database"}, "values": {"filled_shells": {"Cs 5p": {"electrons_per_atom": 6.0, "centre_eV": -6.3, "lower_mark_eV": -6.3, "upper_mark_eV": -5.9}, "V 3d": {"electrons_per_atom": 3.4, "centre_eV": -3.16, "lower_mark_eV": null, "upper_mark_eV": -2.2}, "H 1s": {"electrons_per_atom": 0.4, "centre_eV": -5.4, "lower_mark_eV": -5.5, "upper_mark_eV": -5.2}, "Cl 3p": {"electrons_per_atom": 5.3, "centre_eV": -1.89, "lower_mark_eV": -4.1, "upper_mark_eV": -0.4}}, "shares_within_0.3_eV_of_the_valence_band_top_percent": {"Cl 3p": 98, "V 3d": 2, "the rest": 1}, "shares_within_0.3_eV_of_the_conduction_band_bottom_percent": {"V 3d": 72, "Cl 3p": 26, "the rest": 1}, "shares_of_the_highest_filled_state_percent": {"Cl 3p": 99}, "shares_of_the_lowest_empty_state_percent": {"V 3d": 76, "Cl 3p": 22, "H 1s": 1, "the rest": 2}}, "ground_state": {"method": "r²SCAN+rVV10", "program": "our DFT code", "energy_above_hull_meV_per_atom": 33, "magnetic_order": "none"}, "notes_on_the_results": {"notes": ["Part of V 3d lies far down, among the s bands, which pull its lower mark down to −6.8 eV, so that isn't given as a value.", "The highest energy at which Cs 5p holds most of the states is −6.24 eV, and the next band begins 0.65 eV above that.", "The remaining notes are on the crystal's structure and ground state.", "The crystal's relaxation began in space group P-1 with 12 atoms in the primitive cell, and ended within 0.03 Å of the higher symmetry of space group C2/m.", "At its size, the gap in r²SCAN+rVV10 is typically 20 to 40% too narrow, by our tests, and can be under half the real one."]}, "run_times": {"this_property": ["Our DFT code, r²SCAN+rVV10 single point with density of states (12 atoms, 144 k-points, 700-point k-mesh for the density of states): 79 s on 16 vCPUs (Intel Xeon)."]}}